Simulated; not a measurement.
{"formula": "Sc4As2PS", "space_group": "P2/m", "property": "optical response and colour of a metal", "method": {"name": "r²SCAN", "program": "dft", "known_error": "In our tests on 21 metals, its reflectance near 633 nm missed the measured one by 4 percentage points in the median, but by 19 to 28 in copper, TiN and AuAl₂, and in an earlier test by 38 in VN."}, "notes": ["The spectrum is that of independent particles, without local fields or spin–orbit coupling. The free electrons' damping isn't calculated, but taken as 0.1 eV. The transitions between bands are smeared by 0.1 eV, and their lifetimes, which would smooth peaks and dips, are left out.", "A reflectance is a flat surface's at normal incidence, and the colour is that of its mirror reflection in daylight. They and ε are means over polarisations. The film is free-standing and has that mean ε, and the sunlight is AM1.5G. The sphere is far smaller than the wavelength, and a value for a range is a mean over photon energy.", "The lowest plasmon is taken as the first energy at which ε₁ rises through zero with an ε₂ under 2, or under 5 if that zero is sharp. The strongest peak of energy loss can lie far higher. Over 8 eV ε₁ often grazes zero, so the plasmon can be many eV wide, and another zero could have counted. Its energy hasn't been tested against measurement."], "values": {"unscreened_plasma_energy_of_free_electrons_eV": 3.97, "polarisation_of_plasmon_and_onset": "none, as they are those of the mean ε", "lowest_plasmon_eV": 18.02, "interband_onset_eV": null, "reflectance_percent": {"450 nm": 37, "550 nm": 37, "633 nm": 34, "650 nm": 34}, "permittivity_at_633_nm": {"ε1": 8.7, "ε2": 8.7}, "interband_ε2": {"0.5 eV": 1.8, "0.75 eV": 0.91, "1 eV": 2.7, "1.25 eV": 5.7, "1.5 eV": 7.4, "2 eV": 8.7, "3 eV": 10, "5 eV": 9.1}, "colour_CIELAB": {"L*": 67, "a*": -2, "b*": -1, "C*": 2}, "sunlight_absorbed_by_an_opaque_piece_percent": 61, "daylight_through_a_10_nm_film_percent": 39, "width_of_hyperbolic_range_eV": 0.0, "absorption_of_a_small_sphere_in_water_um2_per_um3": {"400 to 700 nm": 12, "700 to 1350 nm": 8.6}, "mean_interband_ε2_from_800_to_2500_nm": 3.6}, "structure": {"cell": {"a": 6.577, "b": 3.798, "c": 6.576, "beta": 109.43}, "sites": [["Sc", "2m", 0.2451, 0, 0.7442], ["Sc", "2n", 0.2471, 0.5, 0.2529], ["As", "1a", 0, 0, 0], ["As", "1e", 0.5, 0.5, 0], ["P", "1f", 0, 0.5, 0.5], ["S", "1g", 0.5, 0, 0.5]], "relaxed_in": "r²SCAN", "starting_structure": "a calculated one from the Alexandria database"}, "ground_state": {"method": "r²SCAN", "program": "dft", "energy_above_hull_meV_per_atom": 8, "magnetic_order": "none"}, "notes_on_the_results": {"notes": ["The mean ε₁ first rises through zero at 1.00 eV, but with an ε₂ of 4.3 that is too damped to count as a plasmon. With such a loss a zero counts only if its width is under a fifth of its energy, and this one's width is 0.24 eV, which depends on the assumed damping. The lowest zero that is sharp, or has little loss, is the plasmon at 18.02 eV.", "Up to 8 eV, the mean ε₂ of the transitions between bands has a local peak of 11 at 3.5 eV. It is already over 1 at 0.3 eV, the lowest energy that is looked at, so no onset is given. A clear window, in which it stays under 1 just above the plasmon, is looked for only where the plasmon lies under 5 eV.", "Between 0.5 and 5 eV, a small sphere of it in water absorbs with its most prominent peak at 0.90 eV, where its cross-section for each volume is 23 μm² per μm³ and ε is −3.4 + 3.5i for the polarisation that absorbs most. By 5 eV that cross-section has risen further, to 48. The sphere's plasmon needs ε₁ near −3.5 and a small ε₂.", "From 6.25 eV to 6.66 eV, ε₁ is negative for one polarisation and positive for another, and that is the widest of several such stretches. But to count as hyperbolic it has to be larger in size than ε₂ in both, and no such range is 0.05 eV wide. Within that stretch it comes nearest at 6.42 eV, where ε is −0.43 + 5.8i along b and 0.44 + 5.9i at 30° from a."]}, "run_times": {"this_property": ["r²SCAN single point with independent-particle optics (8 atoms, 384 k-points, 66 empty bands, k·p interpolation between the k-points): 63 min on 4 vCPUs (AMD EPYC)."]}}